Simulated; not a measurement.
{"formula": "MgGeTeO6", "space_group": "P-31c", "property": "point defect", "of": {"defect": "Ge on Mg's site"}, "method": {"name": "HSE06 supercell at one k-point, with the atoms held where r²SCAN left them after a search in PBEsol, and corrected for its size", "program": "VASP 6.6.1, with our DFT code for the band gap and the permittivities, and pydefect 0.10.1 for the correction"}, "notes": ["Charges from +2 to 0 were calculated, in a supercell of 72 atoms whose images lie 9.9 Å apart. There, at one mean-value k-point, away from Γ, VASP relaxed ten defect structures with PBEsol, and then, with r²SCAN, the best at each charge that the defect held. A relaxation stops, often at its first step in the second functional, once it is predicted to gain under 4 meV more in the first or 8 meV in the second, and that gain is counted. One that runs out of steps may have up to 50 meV left. The size correction (after Kumagai and Oba) uses a static permittivity of 7.8 to 10.6 by axis.", "VASP then ran HSE06 on three of the defect's structures and on the perfect cell, with the atoms held. Those are the states that were stable in r²SCAN or might become so, and the hybrid hasn't tested any other charge. The valence-band top is the perfect cell's highest level, moved by r²SCAN's step from its k-point to the true top, and the gap of 4.7 eV is HSE06's by our DFT code. These values leave out spin–orbit coupling, which hardly changes the ground state's gap.", "Only the nearest neighbours are listed, so longer bonds may be left out.", "The remaining notes are on the crystal's structure and ground state.", "The gap in r²SCAN is typically 20 to 30% too narrow, by our tests."], "caution": "Some of these results are doubtful; see the notes after them.", "values": {"host_band_gap_eV": 4.73, "stable_charges": [2, 0], "further_charges_may_be_stable": true, "transition_levels": [{"charges": "+2/0", "above_valence_band_eV": 2.97, "below_conduction_band_eV": 1.75}]}, "structure": {"cell": {"a": 4.969, "c": 9.096}, "sites": [["Mg", "2b", 0, 0, 0], ["Ge", "2c", "1/3", "2/3", 0.25], ["Te", "2d", "2/3", "1/3", 0.25], ["O", "12i", 0.0045, 0.359, 0.1354]], "relaxed_in": "r²SCAN", "starting_structure": "a calculated one from the Alexandria database"}, "ground_state": {"method": "r²SCAN", "program": "our DFT code", "energy_above_hull_meV_per_atom": 0, "magnetic_order": "none"}, "notes_on_the_results": {"notes": ["As the Fermi level rises through the gap, the defect's charge goes from +2 to 0. (+2/0) lies 2.97 eV above the valence-band top and 1.75 eV below the conduction-band bottom. It takes more than one electron at once (negative U), and there the charge +1 lies 0.14 eV higher. No negative state was found to be stable in the gap.", "Counting from the valence-band top, the study from r²SCAN's energies, in the same gap, has (+2/0) at 3.08 eV.", "At a charge of +2, it has 6 O at 2.00 Å, where Mg had 6 O at 2.16 Å. At a charge of 0, it has 6 O at 2.23 Å, where Mg had 6 O at 2.16 Å.", "No run was made at a negative charge, since the search stops where PBEsol shows no level of the defect's own for more electrons, so such a state isn't ruled out.", "HSE06 often makes so wide a gap too narrow, by a few tenths of an eV or, in the widest, by over 2 eV, so levels may lie further from one edge or both than is given, and one just inside the true gap may be missed."], "on_the_method": {"known_error": "This sort of defect wasn't checked systematically, but donors' levels deeper than 0.1 eV were 0.3 eV from measured ones on average, and anion vacancies' 0.5 eV."}}, "run_times": {"this_property": ["Our DFT code, r²SCAN single point (18 atoms, 75 k-points): 8 s on 4 vCPUs (Intel Xeon Platinum 8488C).", "Our DFT code, HSE06 single point with band energies (18 atoms, 32 k-points, bands at 3 k-points): 45 s on 16 vCPUs (Intel Xeon Platinum 8488C).", "Our DFT code, r²SCAN single point with band energies (18 atoms, 144 k-points, bands at 4 k-points): 15 s on 4 vCPUs (Intel Xeon 6975P-C).", "Our DFT code, r²SCAN DFPT Γ-point phonons, permittivity and Born charges with their ground state (18 atoms, 75 k-points, further k-points of its own for the field's response): 29 s on 16 vCPUs (AMD EPYC).", "pydefect, finite-size charge corrections, 10 runs: 2 to 3 s each on 4 vCPUs, summing to 23 s.", "Its runs, timed or not, include those on the perfect crystal, and the semilocal search for the defect's structures."]}}